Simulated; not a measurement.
{"material": "amorphous Al₁O₁.₂₉N₀.₁₄ on AlGaAs₂", "family": "amorphous insulators on silicon, germanium and other cubic channels", "design": {"channel": "AlGaAs2", "host": "Al", "guest": null, "share": 0.4, "nitrogen": 0.1}, "what": "one periodic stack of amorphous Al₁O₁.₂₉N₀.₁₄ and AlGaAs₂(001), with two interfaces", "formula": "Al90Ga24As40N10O96", "method": "A stack is periodic, with two abrupt interfaces on AlGaAs₂(001), and has no native oxide, interlayer, hydrogen or fixed charge. Both of the channel's faces end in Al and Ga. The insulator has just enough extra anions to take the electrons of the faces' cut bonds. The channel is an unstrained, ordered cell of eight atoms, and not a random alloy. The insulator was melted and quenched between the faces by the learned potential PET-MAD, with every mass set to 25 u, under restraints that keep the channel whole, its back bonds free of anions, the anions apart and the film unpolarised. Then r²SCAN relaxed it for up to about eight steps at one k-point, with the channel's inner planes held, and lined up the two sides by the potentials at their atoms. The insulator's edges are medians over 6 cells of the glass alone, which PET-MAD quenched and r²SCAN relaxed. They are from PBE0 with 1/ε∞ of exact exchange, in one snapshot of PET-MAD's zero-point and 300 K vibrations. The channel's edges are HSE06's at r²SCAN's lattice, with the valence edge raised as spin–orbit coupling raises r²SCAN's. The code is our DFT code, but for the channel's lattice and spin–orbit shift and the glass's ε∞, which are VASP's.", "check_against_measurements": {"summary": "This method failed its check, against internal photoemission from one group on 12 channels and photoemission from seven groups on silicon. Between channels, a change in the insulator's conduction edge over the channel's valence edge was 0.68 eV off (root mean square), where 0.5 was allowed and predicting no change gives 0.70. A change of insulator was 0.69 eV off for electrons, against 0.64, and 0.87 for holes, against 0.92. Without silica, both were about twice as far off as predicting no change. Against internal photoemission, the conduction edges of insulators other than silica lay 0.5 eV too low on silicon, on average, and 0.5 eV too high on germanium. Barriers for holes were 0.7 eV too high on average, and Al₂O₃'s and HfO₂'s on silicon 0.9 to 2.3 eV too high. Nine of the alloy channels weren't compared, SiGe among them. The channel's gap, which the barrier for electrons subtracts, is unchecked, as are the density, the permittivity and the bonds.", "properties": {}}, "caveats": ["The potential feels no long-range field, and it sets where the ions near the interface end up, and so the interface's dipole. Melting eight pairs again in r²SCAN moved their mean barriers by up to 0.7 eV, and the standard errors leave that out.", "A stack has a gap if r²SCAN gives it over 0.3 eV at its one k-point. The others are averaged in, and the mean is unsound if they are the majority.", "By our own rule, a cell is partly crystallised if its cations' strongest Bragg peak is over half a perfect crystal's. Glassy ones have 0.15 to 0.4 of it, and some lie between.", "The hybrid's gaps of these glasses can miss those of real films by about 2 eV either way. Silica's is 9.9 eV against a measured 8.9 (Afanas'ev and Stesmans, 2000)."], "this_stack": {"electron_barrier_ev": 1.238, "hole_barrier_ev": 3.508, "r2scan_gap_at_one_k_point_ev": 1.932}, "mean_of_all_stacks": {"electron_barrier_ev": 1.257, "hole_barrier_ev": 3.487, "percent_with_a_gap": 100.0}, "partly_crystallised": false, "strongest_bragg_peak_of_the_cations": 0.155, "mean_atom_of_the_channel_faces": {"bonds_to_insulator_anions": 2.125, "bonds_to_insulator_cations": 0.312, "bonds_along_the_face": 0.0, "share_with_under_four_bonds": 0.0}, "largest_force_left_ev_angstrom": 0.098, "quench_ps": 13.8, "structure_from_learned_potential": {"lattice_angstrom": [[11.347, 0.0, 0.0], [0.0, 11.347, 0.0], [0.0, 0.0, 31.152]], "sites_fractional": [["Al", 0.0046, 0.0185, 0.4622], ["Ga", 0.2343, 0.2537, 0.4479], ["Al", 0.0303, 0.5194, 0.4595], ["Ga", 0.2297, 0.7425, 0.4604], ["Al", 0.5228, 0.0401, 0.4491], ["Ga", 0.7575, 0.2249, 0.4584], ["Al", 0.5239, 0.5205, 0.4513], ["Ga", 0.7357, 0.7379, 0.4506], ["As", 0.1184, 0.3866, 0.4064], ["As", 0.3747, 0.1358, 0.4065], ["As", 0.1177, 0.8777, 0.4146], ["As", 0.3782, 0.6399, 0.4117], ["As", 0.6389, 0.371, 0.4128], ["As", 0.8819, 0.1202, 0.4084], ["As", 0.624, 0.8827, 0.4094], ["As", 0.8837, 0.6236, 0.4129], ["Al", 0.9983, 0.2516, 0.3634], ["Ga", 0.248, 0.9962, 0.3657], ["Al", 0.0024, 0.7519, 0.3655], ["Ga", 0.2569, 0.5091, 0.3648], ["Al", 0.5081, 0.2587, 0.3641], ["Ga", 0.7539, 0.0019, 0.3633], ["Al", 0.4995, 0.7552, 0.3639], ["Ga", 0.7551, 0.4977, 0.3658], ["As", 0.1246, 0.125, 0.3187], ["As", 0.3754, 0.375, 0.3187], ["As", 0.1246, 0.625, 0.3187], ["As", 0.3754, 0.875, 0.3187], ["As", 0.6246, 0.125, 0.3187], ["As", 0.8754, 0.375, 0.3187], ["As", 0.6246, 0.625, 0.3187], ["As", 0.8754, 0.875, 0.3187], ["Al", 0.0, 0.0, 0.2732], ["Ga", 0.25, 0.25, 0.2732], ["Al", 0.0, 0.5, 0.2732], ["Ga", 0.25, 0.75, 0.2732], ["Al", 0.5, 0.0, 0.2732], ["Ga", 0.75, 0.25, 0.2732], ["Al", 0.5, 0.5, 0.2732], ["Ga", 0.75, 0.75, 0.2732], ["As", 0.1246, 0.375, 0.2277], ["As", 0.3754, 0.125, 0.2277], ["As", 0.1246, 0.875, 0.2277], ["As", 0.3754, 0.625, 0.2277], ["As", 0.6246, 0.375, 0.2277], ["As", 0.8754, 0.125, 0.2277], ["As", 0.6246, 0.875, 0.2277], ["As", 0.8754, 0.625, 0.2277], ["Al", 0.0, 0.25, 0.1821], ["Ga", 0.25, 0.0, 0.1821], ["Al", 0.0, 0.75, 0.1821], ["Ga", 0.25, 0.5, 0.1821], ["Al", 0.5, 0.25, 0.1821], ["Ga", 0.75, 0.0, 0.1821], ["Al", 0.5, 0.75, 0.1821], ["Ga", 0.75, 0.5, 0.1821], ["As", 0.1246, 0.125, 0.1366], ["As", 0.3754, 0.375, 0.1366], ["As", 0.1246, 0.625, 0.1366], ["As", 0.3754, 0.875, 0.1366], ["As", 0.6246, 0.125, 0.1366], ["As", 0.8754, 0.375, 0.1366], ["As", 0.6246, 0.625, 0.1366], ["As", 0.8754, 0.875, 0.1366], ["Al", 0.9988, 0.0055, 0.0898], ["Ga", 0.2477, 0.2549, 0.09], ["Al", 0.0049, 0.4992, 0.0899], ["Ga", 0.2567, 0.7499, 0.0894], ["Al", 0.5031, 0.9982, 0.0882], ["Ga", 0.7599, 0.2366, 0.0914], ["Al", 0.505, 0.4996, 0.0897], ["Ga", 0.7419, 0.7548, 0.0907], ["As", 0.1301, 0.3785, 0.0407], ["As", 0.3727, 0.1297, 0.0448], ["As", 0.1341, 0.8888, 0.0473], ["As", 0.3924, 0.6347, 0.0401], ["As", 0.6283, 0.3539, 0.0508], ["As", 0.8875, 0.1326, 0.0361], ["As", 0.6229, 0.8716, 0.0394], ["As", 0.8661, 0.6215, 0.0496], ["Al", 0.0, 0.2748, 0.9826], ["Ga", 0.2184, 0.0525, 0.9985], ["Al", 0.9957, 0.761, 0.0136], ["Ga", 0.2934, 0.4768, 0.9996], ["Al", 0.4976, 0.2503, 0.9986], ["Ga", 0.7906, 0.9629, 0.9982], ["Al", 0.5133, 0.7362, 0.9787], ["Ga", 0.7624, 0.4628, 0.0064], ["O", 0.0602, 0.6582, 0.9781], ["O", 0.1228, 0.1153, 0.4728], ["O", 0.6814, 0.5565, 0.8767], ["Al", 0.1732, 0.1725, 0.5225], ["O", 0.5625, 0.523, 0.5474], ["O", 0.9417, 0.3816, 0.7565], ["Al", 0.0482, 0.2931, 0.7272], ["O", 0.9183, 0.8552, 0.9788], ["Al", 0.5828, 0.848, 0.5954], ["O", 0.7838, 0.9175, 0.8076], ["N", 0.9895, 0.8036, 0.7632], ["O", 0.4221, 0.3322, 0.5694], ["O", 0.8232, 0.4113, 0.6739], ["Al", 0.4894, 0.6618, 0.6737], ["Al", 0.9598, 0.5536, 0.9509], ["Al", 0.8018, 0.3982, 0.7308], ["O", 0.4049, 0.6618, 0.78], ["O", 0.3255, 0.4208, 0.7056], ["Al", 0.1234, 0.8844, 0.769], ["O", 0.8165, 0.565, 0.5479], ["O", 0.521, 0.5057, 0.7254], ["Al", 0.5676, 0.7598, 0.8338], ["Al", 0.9085, 0.1917, 0.5532], ["O", 0.7153, 0.2609, 0.8882], ["Al", 0.8644, 0.2169, 0.8852], ["Al", 0.5895, 0.1635, 0.9031], ["O", 0.2045, 0.5197, 0.636], ["O", 0.4715, 0.8616, 0.9432], ["Al", 0.7048, 0.0633, 0.6039], ["O", 0.4696, 0.181, 0.8665], ["O", 0.8575, 0.3154, 0.5859], ["Al", 0.9146, 0.4406, 0.5582], ["O", 0.4785, 0.6133, 0.9406], ["O", 0.4665, 0.2655, 0.6567], ["O", 0.4653, 0.2617, 0.7484], ["Al", 0.6617, 0.3998, 0.8656], ["O", 0.6309, 0.7091, 0.5779], ["O", 0.8462, 0.2461, 0.5063], ["O", 0.888, 0.6546, 0.8206], ["O", 0.1447, 0.9546, 0.7164], ["Al", 0.1344, 0.5477, 0.5365], ["O", 0.8925, 0.5864, 0.6245], ["N", 0.6663, 0.9336, 0.6411], ["Al", 0.0105, 0.0953, 0.8395], ["O", 0.0891, 0.0065, 0.8035], ["O", 0.7005, 0.2915, 0.7405], ["Al", 0.0237, 0.0387, 0.692], ["N", 0.0638, 0.6646, 0.5716], ["O", 0.3377, 0.0946, 0.8005], ["O", 0.6436, 0.6484, 0.8013], ["O", 0.4827, 0.8068, 0.6442], ["O", 0.4419, 0.904, 0.5738], ["Al", 0.1602, 0.4661, 0.8789], ["O", 0.6682, 0.9567, 0.554], ["O", 0.9727, 0.2412, 0.9243], ["Al", 0.4758, 0.039, 0.8343], ["Al", 0.6161, 0.8785, 0.9204], ["O", 0.6547, 0.7461, 0.9536], ["O", 0.6312, 0.1238, 0.4793], ["O", 0.4228, 0.3805, 0.9798], ["Al", 0.6554, 0.9702, 0.7806], ["O", 0.3303, 0.3522, 0.811], ["O", 0.2871, 0.5406, 0.5538], ["O", 0.1395, 0.0964, 0.8718], ["Al", 0.897, 0.6804, 0.5775], ["Al", 0.6254, 0.6195, 0.746], ["O", 0.9047, 0.8467, 0.8726], ["N", 0.5578, 0.7461, 0.7204], ["O", 0.9202, 0.4208, 0.9763], ["Al", 0.4187, 0.4499, 0.5353], ["O", 0.5919, 0.1541, 0.5785], ["O", 0.0501, 0.4395, 0.5921], ["O", 0.4148, 0.9255, 0.7168], ["Al", 0.7626, 0.0459, 0.6844], ["N", 0.8949, 0.9595, 0.6701], ["O", 0.2127, 0.5372, 0.7565], ["O", 0.8527, 0.0675, 0.5815], ["Al", 0.5913, 0.5499, 0.6034], ["O", 0.2616, 0.7561, 0.9165], ["Al", 0.3341, 0.9002, 0.9188], ["Al", 0.791, 0.5747, 0.6716], ["N", 0.2623, 0.8429, 0.7964], ["O", 0.2661, 0.5762, 0.8581], ["Al", 0.9626, 0.974, 0.611], ["Al", 0.3089, 0.6035, 0.6062], ["O", 0.7621, 0.5509, 0.7311], ["N", 0.8676, 0.8338, 0.5908], ["O", 0.507, 0.4056, 0.8929], ["O", 0.2682, 0.5401, 0.9423], ["O", 0.1417, 0.6146, 0.4822], ["O", 0.0967, 0.384, 0.6836], ["Al", 0.9443, 0.3857, 0.8139], ["Al", 0.7027, 0.6143, 0.9289], ["N", 0.6739, 0.4823, 0.9582], ["O", 0.0619, 0.5571, 0.9078], ["O", 0.873, 0.0691, 0.8679], ["Al", 0.1768, 0.0794, 0.602], ["Al", 0.1976, 0.5252, 0.6965], ["O", 0.4594, 0.005, 0.5001], ["O", 0.8408, 0.725, 0.6844], ["Al", 0.4268, 0.8201, 0.7615], ["Al", 0.5268, 0.2863, 0.6033], ["O", 0.0663, 0.6302, 0.6847], ["Al", 0.3174, 0.2181, 0.7658], ["Al", 0.1439, 0.3648, 0.6297], ["Al", 0.3646, 0.632, 0.9025], ["O", 0.9769, 0.1623, 0.7184], ["O", 0.6155, 0.0159, 0.8829], ["N", 0.3039, 0.0197, 0.6412], ["Al", 0.3696, 0.558, 0.7401], ["O", 0.7378, 0.1685, 0.6484], ["Al", 0.901, 0.803, 0.8135], ["Al", 0.2873, 0.9995, 0.7009], ["Al", 0.58, 0.0709, 0.5299], ["O", 0.1003, 0.9321, 0.5849], ["O", 0.8008, 0.4296, 0.829], ["O", 0.3339, 0.6443, 0.6939], ["N", 0.5264, 0.8908, 0.8018], ["O", 0.2643, 0.0701, 0.5509], ["Al", 0.9707, 0.7224, 0.716], ["O", 0.227, 0.2389, 0.6216], ["O", 0.5623, 0.1785, 0.9565], ["O", 0.2933, 0.153, 0.7112], ["Al", 0.7719, 0.9473, 0.8662], ["Al", 0.7634, 0.5834, 0.8299], ["Al", 0.1351, 0.2005, 0.9145], ["Al", 0.3449, 0.9486, 0.532], ["O", 0.0111, 0.4618, 0.5126], ["Al", 0.359, 0.879, 0.622], ["O", 0.2483, 0.9918, 0.9474], ["Al", 0.808, 0.8391, 0.6473], ["O", 0.0582, 0.0817, 0.639], ["O", 0.7625, 0.9362, 0.9336], ["O", 0.7644, 0.7671, 0.509], ["O", 0.914, 0.965, 0.5023], ["O", 0.358, 0.9651, 0.8681], ["O", 0.6706, 0.8064, 0.873], ["Al", 0.7699, 0.3193, 0.6335], ["Al", 0.2397, 0.0017, 0.8315], ["O", 0.2696, 0.758, 0.6048], ["Al", 0.5986, 0.2506, 0.7783], ["O", 0.2478, 0.8287, 0.5177], ["Al", 0.1552, 0.7981, 0.5664], ["Al", 0.4394, 0.326, 0.85], ["Al", 0.8679, 0.8131, 0.927], ["O", 0.4253, 0.4446, 0.4809], ["Al", 0.1629, 0.6519, 0.9374], ["Al", 0.3335, 0.181, 0.657], ["O", 0.6482, 0.6049, 0.6531], ["Al", 0.1993, 0.4172, 0.7918], ["O", 0.061, 0.1758, 0.5601], ["O", 0.6664, 0.9889, 0.7237], ["O", 0.5756, 0.3541, 0.82], ["O", 0.4484, 0.5741, 0.6249], ["Al", 0.3115, 0.7026, 0.8233], ["Al", 0.6735, 0.6332, 0.5291], ["Al", 0.0507, 0.582, 0.6273], ["O", 0.0842, 0.4437, 0.8283], ["O", 0.2407, 0.2973, 0.5034], ["O", 0.639, 0.3899, 0.6151], ["O", 0.6045, 0.1081, 0.8001], ["O", 0.8552, 0.6553, 0.9309], ["Al", 0.5209, 0.4605, 0.9462], ["O", 0.9519, 0.2443, 0.8365], ["O", 0.1673, 0.2848, 0.7637], ["Al", 0.563, 0.8878, 0.692], ["O", 0.1315, 0.1799, 0.9719], ["Al", 0.4664, 0.3616, 0.7053], ["Al", 0.8151, 0.896, 0.5374], ["O", 0.2018, 0.3295, 0.8972], ["O", 0.63, 0.62, 0.4731], ["O", 0.4366, 0.7146, 0.8607]]}, "structure_after_r2scan": {"lattice_angstrom": [[11.347, 0.0, 0.0], [0.0, 11.347, 0.0], [0.0, 0.0, 31.152]], "sites_fractional": [["Al", 0.9887, 0.9971, 0.4631], ["Ga", 0.2828, 0.3066, 0.4546], ["Al", 0.0224, 0.514, 0.4569], ["Ga", 0.2168, 0.7301, 0.4617], ["Al", 0.5173, 0.0359, 0.4497], ["Ga", 0.75, 0.2226, 0.4618], ["Al", 0.5065, 0.5063, 0.4506], ["Ga", 0.7229, 0.7244, 0.4519], ["As", 0.1272, 0.3828, 0.4083], ["As", 0.3706, 0.1423, 0.4105], ["As", 0.1121, 0.8682, 0.4147], ["As", 0.3702, 0.6359, 0.4123], ["As", 0.6343, 0.3657, 0.4137], ["As", 0.8761, 0.119, 0.4113], ["As", 0.6209, 0.8779, 0.4109], ["As", 0.8752, 0.6204, 0.4124], ["Al", 0.9998, 0.249, 0.3656], ["Ga", 0.2444, 0.9968, 0.3676], ["Al", 0.998, 0.7476, 0.3649], ["Ga", 0.2525, 0.5067, 0.3638], ["Al", 0.5044, 0.2529, 0.3642], ["Ga", 0.7512, 0.0004, 0.3643], ["Al", 0.4965, 0.7521, 0.3645], ["Ga", 0.7507, 0.4944, 0.3653], ["As", 0.1246, 0.125, 0.3187], ["As", 0.3754, 0.375, 0.3187], ["As", 0.1246, 0.625, 0.3187], ["As", 0.3754, 0.875, 0.3187], ["As", 0.6246, 0.125, 0.3187], ["As", 0.8754, 0.375, 0.3187], ["As", 0.6246, 0.625, 0.3187], ["As", 0.8754, 0.875, 0.3187], ["Al", 0.0, 0.0, 0.2732], ["Ga", 0.25, 0.25, 0.2732], ["Al", 0.0, 0.5, 0.2732], ["Ga", 0.25, 0.75, 0.2732], ["Al", 0.5, 0.0, 0.2732], ["Ga", 0.75, 0.25, 0.2732], ["Al", 0.5, 0.5, 0.2732], ["Ga", 0.75, 0.75, 0.2732], ["As", 0.1246, 0.375, 0.2277], ["As", 0.3754, 0.125, 0.2277], ["As", 0.1246, 0.875, 0.2277], ["As", 0.3754, 0.625, 0.2277], ["As", 0.6246, 0.375, 0.2277], ["As", 0.8754, 0.125, 0.2277], ["As", 0.6246, 0.875, 0.2277], ["As", 0.8754, 0.625, 0.2277], ["Al", 0.0, 0.25, 0.1821], ["Ga", 0.25, 0.0, 0.1821], ["Al", 0.0, 0.75, 0.1821], ["Ga", 0.25, 0.5, 0.1821], ["Al", 0.5, 0.25, 0.1821], ["Ga", 0.75, 0.0, 0.1821], ["Al", 0.5, 0.75, 0.1821], ["Ga", 0.75, 0.5, 0.1821], ["As", 0.1246, 0.125, 0.1366], ["As", 0.3754, 0.375, 0.1366], ["As", 0.1246, 0.625, 0.1366], ["As", 0.3754, 0.875, 0.1366], ["As", 0.6246, 0.125, 0.1366], ["As", 0.8754, 0.375, 0.1366], ["As", 0.6246, 0.625, 0.1366], ["As", 0.8754, 0.875, 0.1366], ["Al", 0.998, 0.0038, 0.0894], ["Ga", 0.2462, 0.2541, 0.0901], ["Al", 0.0038, 0.4982, 0.0896], ["Ga", 0.2553, 0.7496, 0.0896], ["Al", 0.5021, 0.9972, 0.088], ["Ga", 0.7597, 0.2354, 0.0915], ["Al", 0.5039, 0.4985, 0.0897], ["Ga", 0.7409, 0.7543, 0.0907], ["As", 0.1228, 0.3719, 0.0406], ["As", 0.3654, 0.1231, 0.0453], ["As", 0.1286, 0.8818, 0.0465], ["As", 0.3858, 0.6291, 0.0404], ["As", 0.6208, 0.3471, 0.0516], ["As", 0.8799, 0.1254, 0.0359], ["As", 0.6164, 0.8651, 0.0393], ["As", 0.8589, 0.6149, 0.0496], ["Al", 0.9875, 0.2641, 0.9825], ["Ga", 0.209, 0.0464, 0.9986], ["Al", 0.9876, 0.7535, 0.0131], ["Ga", 0.2843, 0.4699, 0.0005], ["Al", 0.4892, 0.2421, 0.9991], ["Ga", 0.7814, 0.9543, 0.9975], ["Al", 0.5001, 0.723, 0.9784], ["Ga", 0.752, 0.4551, 0.0064], ["O", 0.0473, 0.6493, 0.9771], ["O", 0.1032, 0.0871, 0.4758], ["O", 0.668, 0.5386, 0.8766], ["Al", 0.1586, 0.1579, 0.5195], ["O", 0.5348, 0.5027, 0.545], ["O", 0.9236, 0.3629, 0.7551], ["Al", 0.0284, 0.2738, 0.7249], ["O", 0.9085, 0.8474, 0.9787], ["Al", 0.5643, 0.8276, 0.5946], ["O", 0.7641, 0.9021, 0.8077], ["N", 0.9701, 0.7846, 0.7627], ["O", 0.4077, 0.3067, 0.5675], ["O", 0.8, 0.3928, 0.6744], ["Al", 0.4683, 0.643, 0.6719], ["Al", 0.9459, 0.543, 0.9511], ["Al", 0.7812, 0.3798, 0.7311], ["O", 0.3791, 0.6455, 0.7787], ["O", 0.3041, 0.4015, 0.7024], ["Al", 0.103, 0.8671, 0.7686], ["O", 0.7903, 0.535, 0.5468], ["O", 0.4978, 0.4847, 0.7266], ["Al", 0.5504, 0.745, 0.8339], ["Al", 0.8974, 0.173, 0.5571], ["O", 0.6983, 0.2469, 0.8879], ["Al", 0.8478, 0.2029, 0.8851], ["Al", 0.5727, 0.1488, 0.9029], ["O", 0.1809, 0.5007, 0.6339], ["O", 0.457, 0.8488, 0.9436], ["Al", 0.6887, 0.0417, 0.6044], ["O", 0.4512, 0.1652, 0.867], ["O", 0.8467, 0.2939, 0.5897], ["Al", 0.8808, 0.4008, 0.5461], ["O", 0.465, 0.6016, 0.9401], ["O", 0.4476, 0.2449, 0.6562], ["O", 0.4438, 0.2443, 0.748], ["Al", 0.6436, 0.3835, 0.8642], ["O", 0.6091, 0.6864, 0.5772], ["O", 0.836, 0.2603, 0.513], ["O", 0.8693, 0.6402, 0.8221], ["O", 0.1256, 0.9357, 0.7156], ["Al", 0.1083, 0.5212, 0.538], ["O", 0.8698, 0.5679, 0.6242], ["N", 0.6478, 0.9123, 0.6411], ["Al", 0.9928, 0.0796, 0.8395], ["O", 0.0686, 0.9897, 0.8033], ["O", 0.6835, 0.2704, 0.7414], ["Al", 0.0048, 0.0188, 0.6907], ["N", 0.0423, 0.6464, 0.5708], ["O", 0.318, 0.0778, 0.8004], ["O", 0.6229, 0.6318, 0.8013], ["O", 0.463, 0.7879, 0.6429], ["O", 0.4255, 0.887, 0.5727], ["Al", 0.1415, 0.4506, 0.877], ["O", 0.6514, 0.9357, 0.5542], ["O", 0.9557, 0.2264, 0.9249], ["Al", 0.4552, 0.0237, 0.8335], ["Al", 0.6017, 0.8651, 0.9209], ["O", 0.6412, 0.7335, 0.9542], ["O", 0.6252, 0.116, 0.4826], ["O", 0.4138, 0.3725, 0.9816], ["Al", 0.6351, 0.9533, 0.7804], ["O", 0.3092, 0.3361, 0.8115], ["O", 0.2666, 0.5185, 0.553], ["O", 0.121, 0.0799, 0.8721], ["Al", 0.8742, 0.6548, 0.5753], ["Al", 0.6022, 0.5996, 0.7459], ["O", 0.8888, 0.8337, 0.8722], ["N", 0.5356, 0.7259, 0.7197], ["O", 0.9102, 0.4105, 0.9774], ["Al", 0.3912, 0.4251, 0.5348], ["O", 0.5769, 0.1331, 0.5795], ["O", 0.0341, 0.4201, 0.5855], ["O", 0.3949, 0.9062, 0.716], ["Al", 0.7439, 0.0231, 0.6843], ["N", 0.8763, 0.9379, 0.6696], ["O", 0.1911, 0.5155, 0.7539], ["O", 0.8359, 0.0464, 0.5812], ["Al", 0.569, 0.5289, 0.6018], ["O", 0.2469, 0.7446, 0.9172], ["Al", 0.3196, 0.8883, 0.919], ["Al", 0.7686, 0.555, 0.6709], ["N", 0.2403, 0.8278, 0.7976], ["O", 0.2464, 0.564, 0.8591], ["Al", 0.9458, 0.9499, 0.6105], ["Al", 0.2872, 0.5843, 0.6049], ["O", 0.7388, 0.5314, 0.7313], ["N", 0.8491, 0.811, 0.5909], ["O", 0.4903, 0.3909, 0.8928], ["O", 0.2563, 0.53, 0.9437], ["O", 0.1301, 0.6026, 0.4836], ["O", 0.0735, 0.3633, 0.6805], ["Al", 0.9257, 0.3681, 0.8122], ["Al", 0.6894, 0.6032, 0.928], ["N", 0.6605, 0.4735, 0.9592], ["O", 0.0477, 0.54, 0.9083], ["O", 0.8551, 0.0553, 0.868], ["Al", 0.157, 0.0632, 0.5994], ["Al", 0.1759, 0.5035, 0.6939], ["O", 0.4489, 0.992, 0.4993], ["O", 0.8193, 0.7043, 0.6852], ["Al", 0.409, 0.8013, 0.7606], ["Al", 0.5098, 0.2647, 0.603], ["O", 0.0449, 0.6096, 0.6835], ["Al", 0.2968, 0.1972, 0.7642], ["Al", 0.1203, 0.3451, 0.6258], ["Al", 0.3495, 0.6187, 0.9027], ["O", 0.9579, 0.1422, 0.7173], ["O", 0.5999, 0.0011, 0.8835], ["N", 0.2852, 0.0011, 0.6399], ["Al", 0.3469, 0.5405, 0.7385], ["O", 0.7198, 0.1471, 0.649], ["Al", 0.8828, 0.7876, 0.8131], ["Al", 0.2677, 0.9797, 0.6993], ["Al", 0.5668, 0.0531, 0.5306], ["O", 0.0818, 0.9128, 0.5829], ["O", 0.7817, 0.4129, 0.8268], ["O", 0.3135, 0.6248, 0.6919], ["N", 0.5065, 0.8737, 0.8015], ["O", 0.2506, 0.0567, 0.5498], ["Al", 0.9512, 0.7023, 0.7156], ["O", 0.2073, 0.2207, 0.6208], ["O", 0.5508, 0.1688, 0.9567], ["O", 0.2743, 0.1327, 0.7101], ["Al", 0.7553, 0.9331, 0.8661], ["Al", 0.7449, 0.567, 0.8286], ["Al", 0.1194, 0.1857, 0.9143], ["Al", 0.3306, 0.9362, 0.5304], ["O", 0.9886, 0.4503, 0.5073], ["Al", 0.3396, 0.8606, 0.6201], ["O", 0.2405, 0.9862, 0.9476], ["Al", 0.7898, 0.8167, 0.6469], ["O", 0.0403, 0.0595, 0.6377], ["O", 0.7489, 0.9227, 0.9336], ["O", 0.7514, 0.7424, 0.511], ["O", 0.8892, 0.946, 0.5011], ["O", 0.3402, 0.9499, 0.8678], ["O", 0.6531, 0.7905, 0.8735], ["Al", 0.7516, 0.2995, 0.634], ["Al", 0.2204, 0.9823, 0.8309], ["O", 0.2506, 0.7387, 0.6033], ["Al", 0.5772, 0.2333, 0.7777], ["O", 0.234, 0.8143, 0.5175], ["Al", 0.1362, 0.7782, 0.5647], ["Al", 0.4198, 0.3103, 0.8502], ["Al", 0.8566, 0.8024, 0.9269], ["O", 0.4015, 0.4166, 0.4776], ["Al", 0.1488, 0.6375, 0.9362], ["Al", 0.3128, 0.1618, 0.6558], ["O", 0.6246, 0.5833, 0.6524], ["Al", 0.1797, 0.3975, 0.79], ["O", 0.0494, 0.158, 0.5602], ["O", 0.6461, 0.9684, 0.7234], ["O", 0.5551, 0.3363, 0.8196], ["O", 0.4266, 0.5539, 0.6235], ["Al", 0.2917, 0.6883, 0.8233], ["Al", 0.6529, 0.6111, 0.5283], ["Al", 0.0268, 0.5617, 0.6252], ["O", 0.0653, 0.4277, 0.8268], ["O", 0.223, 0.293, 0.5083], ["O", 0.6211, 0.3696, 0.6136], ["O", 0.5828, 0.091, 0.7998], ["O", 0.8418, 0.6451, 0.9314], ["Al", 0.5084, 0.4493, 0.9456], ["O", 0.9357, 0.2296, 0.8367], ["O", 0.1482, 0.2658, 0.7618], ["Al", 0.5428, 0.8675, 0.6911], ["O", 0.1192, 0.1714, 0.9722], ["Al", 0.444, 0.3427, 0.7044], ["Al", 0.798, 0.875, 0.5378], ["O", 0.1839, 0.3161, 0.897], ["O", 0.6106, 0.6069, 0.4729], ["O", 0.4192, 0.6977, 0.8599]]}, "definitions": "The barrier for holes is the channel's valence edge less the insulator's, and that for electrons is the insulator's conduction edge less the channel's. By our own rule, the glass's valence edge passes over one filled level for every 20 anions, which in oxides usually puts it 0.2 to 0.7 eV under the highest, and with nitrogen can put it further. Its conduction edge passes over up to as many empty levels that are spread over fewer than ten atoms.", "run_times": ["r²SCAN and HSE06 on the channel's crystal in our DFT code (8 atoms): 41 s on 16 vCPUs (AMD EPYC).", "melt, quench and vibrations of the glass with PET-MAD, 6 runs (124 atoms): 1,336 to 3,092 s each on 4 vCPUs (AMD EPYC, Intel Xeon).", "r²SCAN relaxation of the glass in our DFT code, 6 runs (124 atoms): 96 to 401 s each on 16 vCPUs (AMD EPYC, Intel Xeon).", "levels of the glass in our DFT code, once with HSE06 and twice with dielectric-dependent PBE0, 6 runs (124 atoms): 102 to 258 s each on 16 vCPUs (AMD EPYC, Intel Xeon).", "melt and quench of the insulator on the channel with PET-MAD, 10 runs (260 atoms): 708 to 3,206 s each on 16 vCPUs (AMD EPYC, Intel Xeon).", "r²SCAN relaxation of the stack in our DFT code, 10 runs (260 atoms): 185 to 437 s each on 16 vCPUs (AMD EPYC, Intel Xeon)."]}